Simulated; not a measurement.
{"formula": "Cs2EuNb6Br18", "space_group": "R-3", "property": "infrared spectrum", "method": {"name": "PBEsol+U (U = 8.8 eV on Eu), from the harmonic vibrations at Γ and the Born charges", "program": "dft", "known_error": "In our tests of r²SCAN on 200 measured infrared and Raman lines of 41 crystals, half of the frequencies were within 1.6% and nine in ten within 7%, soft ones worst, but no intensity was compared with a measurement; none of those tests was on a magnet or was in PBEsol+U."}, "notes": ["By symmetry, the optical modes are 13Ag + 13Eg, seen in Raman spectra alone; and 13Au + 13Eu, seen in infrared spectra alone.", "Only a few kinds of bond are examined in naming a mode's motion, so it may also stretch others.", "The lines are at their harmonic, transverse frequencies. Stability away from Γ wasn't calculated. Intensities are areas, averaged over directions and for a mole of the formula as it's written. A relative one has the largest as 100, and is null where symmetry forbids the line. Brackets give the direction of the field that is absorbed. Only the main shares of the kinetic energy are given.", "The remaining notes are on the crystal's structure and ground state.", "r²SCAN can make the volume of a compound of divalent Eu 5% too small.", "r²SCAN puts europium's filled 4f states too high, so the real gap may be much wider than r²SCAN's.", "r²SCAN+rVV10 can choose the wrong magnetic order, or give one to a crystal that really has none."], "caution": "Some of these results are doubtful; see the notes after them.", "structure": {"cell": {"a": 9.905, "c": 27.345}, "sites": [["Cs", "6c", 0, 0, 0.2771], ["Eu", "3a", 0, 0, 0], ["Nb", "18f", 0.0336, 0.1867, 0.5438], ["Br", "18f", 0.0323, 0.2608, 0.9375], ["Br", "18f", 0.0409, 0.2293, 0.3917], ["Br", "18f", 0.0608, 0.2507, 0.1658]], "relaxed_in": "r²SCAN+rVV10", "starting_structure": "a calculated one from the Open Quantum Materials Database"}, "values": {"infrared_active_lines": 26, "strongest_line_cm-1": 211, "its_intensity_km_per_mol": 531, "total_intensity_km_per_mol": 1837, "highest_polar_longitudinal_frequency_cm-1": 267, "lines": [{"frequency_cm-1": 36, "symmetry": "Eg", "relative_intensity": null, "raman_active": true, "kinetic_energy": "Br 83%", "motion": "turns Nb₆Br₁₈ groups"}, {"frequency_cm-1": 37, "symmetry": "Ag", "relative_intensity": null, "raman_active": true, "kinetic_energy": "Br 51%, Cs 45%"}, {"frequency_cm-1": 45, "symmetry": "Eu (⊥ c)", "relative_intensity": 13, "raman_active": false, "kinetic_energy": "Cs 69%, Br 22%"}, {"frequency_cm-1": 45, "symmetry": "Au (∥ c)", "relative_intensity": 6, "raman_active": false, "kinetic_energy": "Cs 81%"}, {"frequency_cm-1": 46, "symmetry": "Eg", "relative_intensity": null, "raman_active": true, "kinetic_energy": "Cs 86%"}, {"frequency_cm-1": 47, "symmetry": "Ag", "relative_intensity": null, "raman_active": true, "kinetic_energy": "Cs 52%, Br 42%"}, {"frequency_cm-1": 60, "symmetry": "Eu (⊥ c)", "relative_intensity": 2, "raman_active": false, "kinetic_energy": "Br 57%, Eu 30%", "motion": "bends Nb₆Br₁₈ groups"}, {"frequency_cm-1": 62, "symmetry": "Au (∥ c)", "relative_intensity": 8, "raman_active": false, "kinetic_energy": "Eu 48%, Br 46%"}, {"frequency_cm-1": 68, "symmetry": "Eu (⊥ c)", "relative_intensity": 1, "raman_active": false, "kinetic_energy": "Br 76%, Eu 20%", "motion": "bends Nb₆Br₁₈ groups"}, {"frequency_cm-1": 69, "symmetry": "Eg", "relative_intensity": null, "raman_active": true, "kinetic_energy": "Br 98%", "motion": "bends Nb₆Br₁₈ groups"}, {"frequency_cm-1": 71, "symmetry": "Ag", "relative_intensity": null, "raman_active": true, "kinetic_energy": "Br 100%", "motion": "bends Nb₆Br₁₈ groups"}, {"frequency_cm-1": 73, "symmetry": "Eu (⊥ c)", "relative_intensity": 2, "raman_active": false, "kinetic_energy": "Br 91%", "motion": "bends Nb₆Br₁₈ groups"}, {"frequency_cm-1": 74, "symmetry": "Au (∥ c)", "relative_intensity": 0, "raman_active": false, "kinetic_energy": "Br 92%", "motion": "bends Nb₆Br₁₈ groups"}, {"frequency_cm-1": 82, "symmetry": "Ag", "relative_intensity": null, "raman_active": true, "kinetic_energy": "Br 96%", "motion": "bends Nb₆Br₁₈ groups"}, {"frequency_cm-1": 90, "symmetry": "Eg", "relative_intensity": null, "raman_active": true, "kinetic_energy": "Br 93%", "motion": "bends Nb₆Br₁₈ groups"}, {"frequency_cm-1": 90, "symmetry": "Au (∥ c)", "relative_intensity": 2, "raman_active": false, "kinetic_energy": "Br 85%", "motion": "bends Nb₆Br₁₈ groups"}, {"frequency_cm-1": 93, "symmetry": "Eu (⊥ c)", "relative_intensity": 12, "raman_active": false, "kinetic_energy": "Br 87%", "motion": "bends Nb₆Br₁₈ groups"}, {"frequency_cm-1": 96, "symmetry": "Eg", "relative_intensity": null, "raman_active": true, "kinetic_energy": "Br 100%", "motion": "bends Nb₆Br₁₈ groups"}, {"frequency_cm-1": 98, "symmetry": "Au (∥ c)", "relative_intensity": 1, "raman_active": false, "kinetic_energy": "Br 95%", "motion": "bends Nb₆Br₁₈ groups"}, {"frequency_cm-1": 98, "symmetry": "Ag", "relative_intensity": null, "raman_active": true, "kinetic_energy": "Br 98%", "motion": "bends Nb₆Br₁₈ groups"}, {"frequency_cm-1": 101, "symmetry": "Au (∥ c)", "relative_intensity": 0, "raman_active": false, "kinetic_energy": "Br 77%", "motion": "bends Nb₆Br₁₈ groups"}, {"frequency_cm-1": 106, "symmetry": "Eu (⊥ c)", "relative_intensity": 5, "raman_active": false, "kinetic_energy": "Br 73%, Eu 15%", "motion": "bends Nb₆Br₁₈ groups"}, {"frequency_cm-1": 111, "symmetry": "Eg", "relative_intensity": null, "raman_active": true, "kinetic_energy": "Br 85%, Nb 15%", "motion": "bends Nb₆Br₁₈ groups"}, {"frequency_cm-1": 117, "symmetry": "Ag", "relative_intensity": null, "raman_active": true, "kinetic_energy": "Br 84%, Nb 15%", "motion": "bends Nb₆Br₁₈ groups"}, {"frequency_cm-1": 118, "symmetry": "Eg", "relative_intensity": null, "raman_active": true, "kinetic_energy": "Br 75%, Nb 25%", "motion": "bends Nb₆Br₁₈ groups"}, {"frequency_cm-1": 119, "symmetry": "Ag", "relative_intensity": null, "raman_active": true, "kinetic_energy": "Br 77%, Nb 23%", "motion": "bends Nb₆Br₁₈ groups"}, {"frequency_cm-1": 121, "symmetry": "Eu (⊥ c)", "relative_intensity": 3, "raman_active": false, "kinetic_energy": "Br 82%, Nb 18%", "motion": "bends Nb₆Br₁₈ groups"}, {"frequency_cm-1": 121, "symmetry": "Au (∥ c)", "relative_intensity": 7, "raman_active": false, "kinetic_energy": "Br 85%", "motion": "bends Nb₆Br₁₈ groups"}, {"frequency_cm-1": 122, "symmetry": "Eg", "relative_intensity": null, "raman_active": true, "kinetic_energy": "Br 87%", "motion": "bends Nb₆Br₁₈ groups"}, {"frequency_cm-1": 135, "symmetry": "Au (∥ c)", "relative_intensity": 34, "raman_active": false, "kinetic_energy": "Br 84%", "motion": "stretches Eu–Br"}, {"frequency_cm-1": 135, "symmetry": "Eu (⊥ c)", "relative_intensity": 61, "raman_active": false, "kinetic_energy": "Br 85%", "motion": "stretches Nb–Br"}, {"frequency_cm-1": 139, "symmetry": "Ag", "relative_intensity": null, "raman_active": true, "kinetic_energy": "Br 100%", "motion": "stretches Nb–Br antisymmetrically"}, {"frequency_cm-1": 145, "symmetry": "Ag", "relative_intensity": null, "raman_active": true, "kinetic_energy": "Br 96%", "motion": "bends Nb₆Br₁₈ groups"}, {"frequency_cm-1": 150, "symmetry": "Eg", "relative_intensity": null, "raman_active": true, "kinetic_energy": "Br 58%, Nb 42%", "motion": "stretches Nb–Br"}, {"frequency_cm-1": 161, "symmetry": "Eu (⊥ c)", "relative_intensity": 0, "raman_active": false, "kinetic_energy": "Br 86%", "motion": "stretches Nb–Br"}, {"frequency_cm-1": 161, "symmetry": "Au (∥ c)", "relative_intensity": 0, "raman_active": false, "kinetic_energy": "Br 85%"}, {"frequency_cm-1": 162, "symmetry": "Eu (⊥ c)", "relative_intensity": 0, "raman_active": false, "kinetic_energy": "Br 92%", "motion": "stretches Nb–Br"}, {"frequency_cm-1": 164, "symmetry": "Au (∥ c)", "relative_intensity": 0, "raman_active": false, "kinetic_energy": "Br 91%", "motion": "stretches Nb–Br antisymmetrically"}, {"frequency_cm-1": 170, "symmetry": "Eg", "relative_intensity": null, "raman_active": true, "kinetic_energy": "Br 82%, Nb 18%", "motion": "stretches Nb–Br"}, {"frequency_cm-1": 182, "symmetry": "Ag", "relative_intensity": null, "raman_active": true, "kinetic_energy": "Br 83%, Nb 17%", "motion": "stretches Nb–Br symmetrically"}, {"frequency_cm-1": 201, "symmetry": "Eg", "relative_intensity": null, "raman_active": true, "kinetic_energy": "Br 73%, Nb 27%", "motion": "stretches Nb–Br"}, {"frequency_cm-1": 211, "symmetry": "Au (∥ c)", "relative_intensity": 43, "raman_active": false, "kinetic_energy": "Nb 65%, Br 35%", "motion": "stretches Nb–Br"}, {"frequency_cm-1": 211, "symmetry": "Eu (⊥ c)", "relative_intensity": 100, "raman_active": false, "kinetic_energy": "Nb 64%, Br 36%", "motion": "stretches Nb–Br"}, {"frequency_cm-1": 229, "symmetry": "Eg", "relative_intensity": null, "raman_active": true, "kinetic_energy": "Nb 72%, Br 28%", "motion": "stretches Nb–Br antisymmetrically"}, {"frequency_cm-1": 229, "symmetry": "Ag", "relative_intensity": null, "raman_active": true, "kinetic_energy": "Nb 72%, Br 28%", "motion": "stretches Nb–Br antisymmetrically"}, {"frequency_cm-1": 260, "symmetry": "Eu (⊥ c)", "relative_intensity": 0, "raman_active": false, "kinetic_energy": "Nb 71%, Br 29%", "motion": "stretches Nb–Br"}, {"frequency_cm-1": 262, "symmetry": "Au (∥ c)", "relative_intensity": 13, "raman_active": false, "kinetic_energy": "Nb 73%, Br 27%", "motion": "stretches Nb–Br"}, {"frequency_cm-1": 263, "symmetry": "Ag", "relative_intensity": null, "raman_active": true, "kinetic_energy": "Nb 80%, Br 20%", "motion": "stretches Nb–Br symmetrically"}, {"frequency_cm-1": 265, "symmetry": "Eu (⊥ c)", "relative_intensity": 32, "raman_active": false, "kinetic_energy": "Nb 73%, Br 27%", "motion": "stretches Nb–Br"}, {"frequency_cm-1": 265, "symmetry": "Au (∥ c)", "relative_intensity": 0, "raman_active": false, "kinetic_energy": "Nb 70%, Br 30%", "motion": "stretches Nb–Br"}, {"frequency_cm-1": 291, "symmetry": "Eg", "relative_intensity": null, "raman_active": true, "kinetic_energy": "Nb 74%, Br 26%", "motion": "stretches Nb–Br"}, {"frequency_cm-1": 294, "symmetry": "Ag", "relative_intensity": null, "raman_active": true, "kinetic_energy": "Nb 74%, Br 25%", "motion": "stretches Nb–Br"}]}, "ground_state": {"method": "r²SCAN+rVV10", "program": "dft", "energy_above_hull_meV_per_atom": 0, "magnetic_order": "ferromagnetic", "kind_of_order_is_decided_in_this_method": false}, "notes_on_the_results": {"notes": ["In r²SCAN+rVV10 the gap is under 0.3 eV, so the crystal was relaxed again in PBEsol+U, with a U of 8.8 eV on Eu. These results are for that crystal, and the structure that is given is the one from which it began. The new cell is 0.3% larger, and its gap on the k-mesh is 1.14 eV.", "The Born charges, as means over directions and each element's atoms, are 1.56 for Cs, 3.21 for Eu, 1.65 for Nb and −0.90 for Br. A line's dipole needn't follow from the mean Born charges, since their principal values run from 1.18 to 2.56 for Nb and from −2.54 to −0.09 for Br.", "The remaining notes are on the crystal's structure and ground state.", "The magnetic order is undecided, since the lowest states are too close to rank with confidence. The spins lie 9.9 Å or more apart and hardly couple, so they would be paramagnetic at all but the lowest temperatures."]}, "run_times": {"this_property": ["PBEsol+U single point (27 atoms, 16 k-points, spin-polarised): 46 s on 4 vCPUs (Intel Xeon).", "PBEsol+U single point (27 atoms, 4×4×4 k-mesh, spin-polarised): 28 s on 16 vCPUs (Intel Xeon).", "PBEsol+U relaxation (27 atoms, 16 k-points, spin-polarised, 6 steps): 28 s on 16 vCPUs (Intel Xeon).", "PBEsol+U single point with band energies, 3 runs (27 atoms, 4×4×4 k-mesh, spin-polarised): from 40 s (bands at 15 k-points) to 65 s (bands at 35 k-points) on 16 vCPUs (Intel Xeon), summing to 2.7 min.", "PBEsol+U DFPT Γ-point phonons, permittivity and Born charges with their ground state (27 atoms, 50 k-points, further k-points of its own for the field's response, spin-polarised): 11 min on 16 vCPUs (Intel Xeon).", "Together these used 3.9 vCPU-hours."]}}